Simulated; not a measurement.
{"formula": "FePtTe4", "space_group": "P2/m", "property": "plasma frequency and Fermi velocity", "method": {"name": "r²SCAN+rVV10", "program": "The DFT code and BoltzTraP2 26.3.1", "known_error": "In our tests on 28 metals, its plasma frequencies missed the measured ones by 13% in the median and were mostly too high, most of all in the magnets Fe and FeSn, at 1.7 and 2.6 times the measured."}, "notes": ["BoltzTraP2 interpolated the bands from 4213 irreducible k-points. The sums over the Fermi surface are at 300 K, without spin–orbit coupling. The plasma frequency is Drude's, unscreened. All electrons are taken to have one mean free path λ, which isn't calculated. Correlations that make electrons heavier are left out.", "These are the figures of the magnetic order that is given, and can change much with that order.", "The remaining notes are on the crystal's structure and ground state.", "r²SCAN+rVV10 can give a metal moments that are too large, or that the real one lacks, and can choose the wrong order."], "caution": "The crystal's structure or ground state is in some doubt; see the notes after the results.", "values": {"plasma_frequency_eV": 2.35, "rms_fermi_velocity_1e5_m_per_s": 3.57, "resistivity_times_mean_free_path_1e-16_ohm_m2": 35.9, "lowest_plasma_frequency_eV": 2.01, "highest_plasma_frequency_eV": 2.51, "resistivity_times_mean_free_path_along_best_axis_1e-16_ohm_m2": 30.3, "resistivity_times_mean_free_path_along_worst_axis_1e-16_ohm_m2": 48.7}, "structure": {"cell": {"a": 5.472, "b": 3.951, "c": 6.856, "beta": 89.61}, "sites": [["Fe", "1a", 0, 0, 0], ["Pt", "1f", 0, 0.5, 0.5], ["Te", "2m", 0.2534, 0, 0.3273], ["Te", "2n", 0.2472, 0.5, 0.8395]], "relaxed_in": "r²SCAN+rVV10", "starting_structure": "a calculated one from the Alexandria database"}, "ground_state": {"method": "r²SCAN+rVV10", "program": "dft", "energy_above_hull_meV_per_atom": 47, "magnetic_order": "antiferromagnetic", "kind_of_order_is_decided_in_this_method": false}, "notes_on_the_results": {"notes": ["The plasma frequency is 2.51 eV along b, 2.50 at 5° from c and 2.01 at 5° from the normal to the bc plane, with a root mean square of 2.35. On their own k-mesh, these sums have 0.41 states per eV and atom at the Fermi level.", "The resistivity times λ is 30.3 × 10⁻¹⁶ Ω m² along b, 33.2 at 19° from c and 48.7 at 19° from the normal to the bc plane, with a harmonic mean of 35.9.", "The remaining notes are on the crystal's structure and ground state.", "The magnetic order is undecided, since the lowest states are too close to rank with confidence."]}, "run_times": {"this_property": ["r²SCAN+rVV10 single point with band energies, 17 runs (12 atoms, 300 k-points, spin-polarised): from 55 s (bands at 74 k-points) to 1.9 min (bands at 602 k-points) on 16 vCPUs, summing to 24 min.", "BoltzTraP2, band interpolation and Boltzmann transport, 4 runs (12 atoms, 12 bands): from 3 s (74 irreducible k-points) to 10 s (1,492 irreducible k-points) on 4 vCPUs (AMD EPYC), summing to 19 s.", "BoltzTraP2, band interpolation and Boltzmann transport (12 atoms, 12 bands, 4,213 irreducible k-points): 38 s on 32 vCPUs (AMD EPYC).", "Together these used 6.8 vCPU-hours."]}}